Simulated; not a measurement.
{"formula": "La2MgRh3P4", "space_group": "P-4m2", "property": "optical response and colour of a metal", "method": {"name": "r²SCAN", "program": "dft", "known_error": "In our tests on 21 metals, its reflectance near 633 nm missed the measured one by 4 percentage points in the median, but by 19 to 28 in copper, TiN and AuAl₂, and in an earlier test by 38 in VN."}, "notes": ["The spectrum is that of independent particles, without local fields or spin–orbit coupling. The free electrons' damping isn't calculated, but taken as 0.1 eV. The transitions between bands are smeared by 0.1 eV, and their lifetimes, which would smooth peaks and dips, are left out.", "A reflectance is a flat surface's at normal incidence, and the colour is that of its mirror reflection in daylight. They and ε are means over polarisations. The film is free-standing and has that mean ε, and the sunlight is AM1.5G. The sphere is far smaller than the wavelength, and a value for a range is a mean over photon energy. The dip is the lowest clear local minimum from 390 to 750 nm, and its place is only rough.", "r²SCAN misplaces the f levels of La, so the transitions from or to them are unreliable.", "The lowest plasmon is taken as the first energy at which ε₁ rises through zero with an ε₂ under 2, or under 5 if that zero is sharp. The strongest peak of energy loss can lie far higher. Over 8 eV ε₁ often grazes zero, so the plasmon can be many eV wide, and another zero could have counted. Its energy hasn't been tested against measurement."], "structure": {"cell": {"a": 4.23, "c": 9.902}, "sites": [["La", "2g", 0, 0.5, 0.2645], ["Mg", "1a", 0, 0, 0], ["Rh", "1b", 0.5, 0.5, 0], ["Rh", "2g", 0, 0.5, 0.6044], ["P", "1c", 0.5, 0.5, 0.5], ["P", "1d", 0, 0, 0.5], ["P", "2g", 0, 0.5, 0.8536]], "relaxed_in": "r²SCAN", "starting_structure": "a calculated one from the Alexandria database"}, "values": {"unscreened_plasma_energy_of_free_electrons_eV": 3.97, "least_unscreened_plasma_energy_over_polarisations_eV": 2.52, "polarisation_of_plasmon_and_onset": "across c", "lowest_plasmon_eV": 16.62, "interband_onset_eV": null, "reflectance_percent": {"450 nm": 37, "550 nm": 37, "633 nm": 41, "650 nm": 41}, "permittivity_at_633_nm": {"ε1": 2.5, "ε2": 11}, "dip_in_reflectance": {"wavelength_nm": 520, "reflectance_percent": 35}, "interband_ε2": {"0.5 eV": 43, "0.75 eV": 23, "1 eV": 24, "1.25 eV": 20, "1.5 eV": 13, "2 eV": 11, "3 eV": 12, "5 eV": 8.3}, "colour_CIELAB": {"L*": 68, "a*": 4, "b*": 0, "C*": 4}, "sunlight_absorbed_by_an_opaque_piece_percent": 50, "daylight_through_a_10_nm_film_percent": 40, "width_of_hyperbolic_range_eV": 0.0, "absorption_of_a_small_sphere_in_water_um2_per_um3": {"400 to 700 nm": 16, "700 to 1350 nm": 8.6}, "mean_interband_ε2_from_800_to_2500_nm": 22}, "ground_state": {"method": "r²SCAN", "program": "dft", "energy_above_hull_meV_per_atom": 49, "magnetic_order": "none"}, "notes_on_the_results": {"notes": ["The free electrons' plasma energy is 3.97 eV (4.5 across c and 2.5 along c). The plasmon is given for light polarised across c, where the crystal conducts best. That polarisation's ε₁ first rises through zero at 1.85 eV, but with an ε₂ of 10 that is too damped to count as a plasmon. The lowest zero that is sharp, or has little loss, is the plasmon at 16.62 eV.", "Up to 8 eV, the mean ε₂ of the transitions between bands has local peaks of 12 at 3.2 eV and 9.1 at 6.6 eV. For light polarised across c, the ε₂ of the transitions between bands is already over 1 at 0.3 eV, the lowest energy that is looked at, so no onset is given. A clear window, in which it stays under 1 just above the plasmon, is looked for only where the plasmon lies under 5 eV.", "At 633 nm, depending on the polarisation, it reflects 39% across c and 43% along c, a contrast of 4 points.", "The absorption of a small sphere of it in water has no strong, clear peak between 0.5 and 5 eV, but rises to 51 μm² per μm³ by 5 eV. The sphere's plasmon needs ε₁ near −3.5 and a small ε₂.", "From 1.39 eV to 1.85 eV, ε₁ is negative for one polarisation and positive for another, and that is the widest of several such stretches. But to count as hyperbolic it has to be larger in size than ε₂ in both, and no such range is 0.05 eV wide. Within that stretch it comes nearest at 1.64 eV, where ε is −2.7 + 12i across c and 3.4 + 14i along c."]}, "run_times": {"this_property": ["r²SCAN single point with independent-particle optics (10 atoms, 300 k-points, 75-point k-mesh for the optics, 145 bands, k·p interpolation between the k-points): 88 s on 4 vCPUs (AMD EPYC)."]}}